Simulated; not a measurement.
{"formula": "BiTeCl", "space_group": "P6_3mc", "property": "relaxed structure and ground state", "method": {"name": "r²SCAN+D3", "program": "dft", "in_general": "The crystal is relaxed with density functional theory in a plane-wave PAW code, using r²SCAN+D3, with spin. That is r²SCAN, a meta-GGA functional, with the D3(BJ) correction for dispersion forces. DFT starts from a learned potential's guess (PET-MAD or PET-OMat) where that lies near the starting structure, and from the starting structure too where the guess goes far. A few collinear magnetic orders are tried wherever a moment survives, and the relaxation keeps the starting symmetry unless such an order lowers it. All this is at 0 K, for perfectly ordered crystals, without zero-point energy, spin–orbit coupling or a Hubbard U. D3 adds an attraction between pairs of atoms, whose strength goes by their elements and their numbers of neighbours. It is used with Becke–Johnson damping and without its three-body term. D4 has one, but its pair terms differ too, since they depend on charges and have other fitted numbers. In the binding between layers, chains or molecules, that difference outweighed the triples in about half of 38 crystals that we compared. For some elements the pairs' strength can change abruptly with the number of neighbours, which put steps of up to 75 meV per atom in the energies of their measured crystals as we scaled the cells. Such steps turned up with Cr, Mn, Fe, Co, Ni, Ge, Mo, Tc, Ru, Pd, In, Sn, W, Re, Tl and Pb, though seldom with some of them.", "caveats": ["Spin–orbit coupling, which is left out, may narrow or close this gap. In our tests on 266 insulators with bismuth, pooled over methods from PBE and r²SCAN to hybrids and G₀W₀, it took 0.45 eV off the gap in the median, and up to 1.7."]}, "values": {"volume_Å3_per_atom": 33.14, "density_g_per_cm3": 6.21, "formation_energy_eV_per_atom": -0.713, "band_gap_eV": 1.53, "least_direct_gap_eV": 1.56, "magnetic_order": "none"}, "structure": {"cell": {"a": 4.262, "c": 12.642}, "sites": [["Bi", "2b", "1/3", "2/3", 0], ["Te", "2b", "1/3", "2/3", 0.3624], ["Cl", "2a", 0, 0, 0.132]], "relaxed_in": "r²SCAN+D3", "starting_structure": "a calculated one from the Materials Project", "before_relaxation": {"space_group": "P6_3mc", "cell": {"a": 4.284, "c": 13.09}, "sites": [["Bi", "2b", "1/3", "2/3", 0], ["Te", "2b", "1/3", "2/3", 0.3668], ["Cl", "2a", 0, 0, 0.126]]}}, "notes_on_the_results": {"notes": ["Relaxed BiTeCl: space group P6_3mc, 6 atoms in the primitive cell, 33.14 Å³ per atom, 6.21 g/cm³", "Neighbours: Bi has 3 Cl at 2.97 Å and 3 Te at 3.01 Å. Te has 3 Bi at 3.01 Å. Cl has 3 Bi at 2.97 Å.", "The strongest bonds, judged by their lengths, form layers, and the shortest contact between those is Te–Cl at 3.81 Å.", "Formation energy: −0.713 eV per atom, from rhombohedral Bi (space group R-3m), trigonal Te (space group P3_121) and Cl₂ molecules.", "Magnetism: no moments survive from a start with parallel spins.", "Band gap (r²SCAN+D3): 1.53 eV, indirect, from a point near k = (0.04, 0.02, 0) to Γ. At their nearest, the two edges' k-points lie 0.09 Å⁻¹ apart. The least direct gap is 1.56 eV, at Γ. Spin–orbit coupling, which is left out, may narrow or close this gap. In our tests on 266 insulators with bismuth, pooled over methods from PBE and r²SCAN to hybrids and G₀W₀, it took 0.45 eV off the gap in the median, and up to 1.7. Here k is in the reciprocal axes of the conventional cell."]}, "run_times": {"this_calculation": ["r²SCAN+D3 single point (6 atoms, 54 k-points, spin-polarised): 17 s on 4 vCPUs (AMD EPYC).", "r²SCAN+D3 relaxation, 2 runs (6 atoms): 13 s (243 k-points, 5 steps) and 14 s (54 k-points, 7 steps) on 4 vCPUs (AMD EPYC).", "r²SCAN+D3 single point with band energies, 4 runs (6 atoms, 54 k-points): from 5 s (bands at 14 k-points) to 12 s (bands at 3 k-points) on 4 vCPUs (AMD EPYC), summing to 31 s.", "s-dftd3, D3 dispersion energies at several volumes (6 atoms): 1 s on 4 vCPUs (AMD EPYC).", "Together these used 5.1 vCPU-minutes."]}}